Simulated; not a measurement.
{"formula": "Cs2RbInP2", "space_group": "Ibam", "property": "point defect", "of": {"defect": "Ba on Cs's site"}, "method": {"name": "HSE06 supercell at one k-point, with the atoms held where r²SCAN+rVV10 left them after a search in PBEsol, and corrected for its size", "program": "VASP 6.6.1, with our DFT code for the band gap and the permittivities, and pydefect 0.10.1 for the correction"}, "notes": ["Charges from +1 to −1 were calculated, in a supercell of 48 atoms whose images lie 10.4 Å apart. There, at one mean-value k-point, away from Γ, VASP relaxed twelve defect structures with PBEsol, and then, with r²SCAN+rVV10, the best at each charge that the defect held. A relaxation stops, often at its first step in the second functional, once it is predicted to gain under 4 meV more in the first or 8 meV in the second, and that gain is counted. One that runs out of steps may have up to 50 meV left. The size correction (after Kumagai and Oba) uses a static permittivity of 9.5 to 14.1 by axis.", "Only the nearest neighbours are listed, so longer bonds may be left out.", "A shallow level's depth isn't the hybrid's own, since the model takes its mass and permittivity from the study in r²SCAN.", "The remaining notes are on the crystal's structure and ground state.", "The gap in r²SCAN+rVV10 is typically 20 to 30% too narrow, by our tests."], "values": {"host_band_gap_eV": 1.55, "stable_charges": [1, 0], "transition_levels": [{"charges": "+1/0", "above_valence_band_eV": 1.53, "below_conduction_band_eV": 0.03, "kind": "shallow donor"}]}, "structure": {"cell": {"a": 7.793, "b": 15.658, "c": 6.931}, "sites": [["Cs", "8j", 0.2345, 0.3218, 0], ["Rb", "4a", 0, 0, 0.25], ["In", "4b", 0.5, 0, 0.25], ["P", "8j", 0.1808, 0.5909, 0]], "relaxed_in": "r²SCAN+rVV10", "starting_structure": "a calculated one from the Alexandria database"}, "ground_state": {"method": "r²SCAN+rVV10", "program": "our DFT code", "energy_above_hull_meV_per_atom": 0, "magnetic_order": "none"}, "notes_on_the_results": {"notes": ["VASP then ran HSE06 on two of the defect's structures and on the perfect cell, with the atoms held. Those are the states that were stable in r²SCAN or might become so, and the hybrid hasn't tested any other charge. The valence-band top is the perfect cell's highest level, moved by r²SCAN's step from its k-point to the true top, and the gap of 1.6 eV is HSE06's by our DFT code.", "As the Fermi level rises through the gap, the defect's charge goes from +1 to 0. (+1/0) is shallow: no deeper state of its electron was found, and a hydrogen-like model with a calculated band mass of 0.22 free-electron masses binds it by roughly 0.025 eV. No negative state was found to be stable in the gap.", "Counting from the valence-band top, the study from r²SCAN+rVV10's energies, in the same gap, has (+1/0) shallow, about 0.025 eV from the conduction-band bottom by a hydrogen-like model.", "At a charge of +1, it has 5 P at 3.10 to 3.96 Å, 2 In at 3.53 to 3.56 Å, 2 Rb at 4.04 Å and 1 Cs at 4.31 Å, where Cs had 5 P at 3.51 to 4.23 Å, 2 In at 3.76 Å, 2 Rb at 3.88 Å and 2 Cs at 4.14 Å (of which 1 Cs is now 4.34 Å away), and lies 0.3 Å off the site."], "on_the_method": {"known_error": "Twenty donors' levels were 0.13 eV from measured ones on average, but the eight deeper than 0.1 eV were 0.3 off and the worst 1.2."}}, "run_times": {"this_property": ["Our DFT code, r²SCAN single point, 2 runs (12 atoms): 11 s (24 k-points) and 16 s (96 k-points) on 4 vCPUs (Intel Xeon).", "Our DFT code, r²SCAN single point with band energies, 3 runs (12 atoms): from 14 s (48 k-points, bands at 4 k-points) to 22 s (24 k-points, bands at 30 k-points) on 4 vCPUs (Intel Xeon), summing to 52 s.", "Our DFT code, HSE06 single point with band energies (12 atoms, 32 k-points, bands at 2 k-points): 1.7 min on 16 vCPUs (AMD EPYC).", "Our DFT code, r²SCAN DFPT Γ-point phonons, permittivity and Born charges with their ground state (12 atoms, 48 k-points, further k-points of its own for the field's response): 43 s on 16 vCPUs (AMD EPYC).", "pydefect, finite-size charge corrections, 19 runs: 2 to 4 s each on 4 vCPUs, summing to 61 s.", "Its runs, timed or not, include those on the perfect crystal, and the semilocal search for the defect's structures."]}}